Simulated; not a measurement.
{"formula": "Sc5SnSi2", "space_group": "I4/mcm", "property": "relaxed structure and formation energy", "method": {"name": "r²SCAN", "program": "dft", "known_error": "On alloys and other crystals with few anions or none in our tests, it missed measured formation enthalpies by 0.05 eV per atom and volumes by 1.5% on average. Its competing phases and elements may have used any of our builds. Put on one zero, their energies agreed within 0.13 meV per atom in nine of ten, but about one magnetic run in fifty ended in another state."}, "notes": ["A learned potential took the relaxation's first steps, and DFT finished it. No distortion of lower symmetry was looked for, except any that an order of spins or orbitals brings, so the crystal may be unstable against one.", "The values with spin–orbit coupling rest on a further run, with no atom moved and the spins started along c. All the others leave it out.", "The hull is built from a list of measured and predicted phases of these elements, in the same method. Most of those were relaxed by a learned potential and then loosely by DFT, which in a few left the potential's cell as it was.", "In our tests the cohesive energies of 22 transition metals missed by 0.4 eV per atom on average, and a compound carries its elements' errors in proportion.", "The states at the Fermi level are averaged over about 0.1 eV.", "A label such as Sc1 counts that element's sites, in the structure's order.", "The formation energy is relative to hcp Sc (ferromagnetic in r²SCAN, unlike the real metal; the moments lower that metal by about 40 meV per Sc atom), grey Sn and diamond Si.", "Our list of phases has no other structure of this formula, so none was compared.", "r²SCAN puts grey tin, the reference for Sn, about 0.1 eV per atom too far below white tin, the metal (against the real difference in Mehl et al., arXiv:2010.07168). So a metal's formation energy can be about 0.1 eV too high for each Sn atom, as our fit to measured intermetallics also finds, with a wide scatter. That changes its energy above the hull only where elemental Sn is a competing phase."], "caution": "Some of these results are doubtful; see the notes after them.", "values": {"formation_energy_eV_per_atom": -0.761, "energy_above_hull_meV_per_atom": 30, "cohesive_energy_eV_per_atom": 4.85, "band_gap_eV": 0.0, "states_at_fermi_level_per_eV_per_atom": 0.94, "unenhanced_sommerfeld_coefficient_mJ_per_K2_per_mol_of_atoms": 2.21, "density_g_per_cm3": 3.96, "volume_Å3_per_atom": 20.93, "magnetic_order": "ferromagnetic", "kind_of_order_is_decided_in_this_method": true, "net_moment_μB_per_formula_unit": 1.0, "formation_energy_with_spin_orbit_eV_per_atom": -0.761, "band_gap_with_spin_orbit_eV": 0.0, "states_at_fermi_level_with_spin_orbit_per_eV_per_atom": 0.94, "dimensions_of_bonding": 3, "is_polar": false, "nearest_neighbours_Å": {"Sc–Si": 2.75, "Si–Si": 2.75, "Sc–Sn": 3.05}, "neighbours": {"Sc1": "4 Si at 2.82 Å, 2 Sn at 3.20 Å and 8 Sc at 3.25 Å", "Sc2": "3 Si (1 at 2.75 and 2 at 2.81 Å), 2 Sn at 3.05 Å and 7 Sc at 3.25 to 3.65 Å", "Sn": "10 Sc (8 at 3.05 and 2 at 3.20 Å)", "Si": "1 Si at 2.75 Å and 8 Sc (2 at 2.75, 4 at 2.81 and 2 at 2.82 Å)"}, "lowest_mixture_of_other_formulas": [{"formula": "Sc5Si3", "space_group": "P6_3/mcm", "share_of_atoms": 0.667, "formation_energy_eV_per_atom": -0.81, "structure_is_from": "the Materials Project"}, {"formula": "Sc5Sn3", "space_group": "P6_3/mcm", "share_of_atoms": 0.333, "formation_energy_eV_per_atom": -0.753, "structure_is_from": "the Materials Project"}], "energy_above_that_mixture_meV_per_atom": 30}, "structure": {"cell": {"a": 7.236, "c": 12.795}, "sites": [["Sc", "4c", 0, 0, 0], ["Sc", "16l", 0.1621, 0.6621, 0.1405], ["Sn", "4a", 0, 0, 0.25], ["Si", "8h", 0.3656, 0.8656, 0]], "relaxed_in": "r²SCAN", "before_relaxation": {"source": "a calculated one from the Alexandria database", "space_group": "I4/mcm", "cell": {"a": 7.233, "c": 12.792}, "sites": [["Sc", "4c", 0, 0, 0], ["Sc", "16l", 0.1622, 0.6622, 0.1403], ["Sn", "4a", 0, 0, 0.25], ["Si", "8h", 0.366, 0.866, 0]]}}, "notes_on_the_results": {"notes": ["DFT often gives a metal weak moments that the real one lacks, so this one's may not be real."]}, "run_times": {"relaxation_and_ground_state": ["The learned potential PET-MAD, first guess at the structure, which DFT may not use (16 atoms): 11 s on 4 vCPUs (Intel Xeon).", "r²SCAN single point, 6 runs (16 atoms): from 13 s (5×5×5 k-mesh, light settings) to 34 s (128 k-points, spin-polarised, light settings) on 4 vCPUs (AMD EPYC), summing to 2.5 min.", "r²SCAN single point, 6 runs (spin-polarised): from 26 s to 38 s (both of those: 16 atoms, 5×5×5 k-mesh, light settings) on 16 vCPUs (AMD EPYC), summing to 3.0 min.", "r²SCAN relaxation, 2 runs (16 atoms, 5×5×5 k-mesh): 9 s (4 steps) and 31 s (spin-polarised, 6 steps) on 16 vCPUs (AMD EPYC).", "r²SCAN single point with band energies (16 atoms, 245 k-points, bands at 94 k-points, spin-polarised): 42 s on 16 vCPUs (AMD EPYC).", "r²SCAN single point with density of states (16 atoms, 75 k-points, 600-point k-mesh for the density of states, spin-polarised): 20 s on 16 vCPUs (AMD EPYC).", "r²SCAN+SOC single point with density of states (16 atoms, 75 k-points, 600-point k-mesh for the density of states): 69 s on 16 vCPUs (AMD EPYC).", "Together these used 1.7 vCPU-hours."]}}